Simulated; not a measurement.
{"formula": "InNb3O9", "space_group": "P2_1", "property": "Seebeck coefficient against doping and temperature", "of": {"carriers": "electrons"}, "method": {"name": "Boltzmann equation at a constant relaxation time, on HSE06's bands with spin–orbit coupling, as our own script fitted them to its levels and r²SCAN's", "program": "The DFT code and BoltzTraP2 26.3.1", "known_error": "In our only tests with gaps over 1 eV in r²SCAN, on three oxides and TiCoSb, whose gaps reach 2.2 eV, it fell short of all 14 measured coefficients, typically by a third. Our checks add no k-points between the lines that a note describes, so a value can occasionally be off by several times what they show, above all where many bands cross near an edge, as in a supercell."}, "notes": ["Each mass is that of one parabolic band with as many electrons and the same conductivity or Seebeck coefficient.", "The values without an axis are for grains of all orientations side by side. In so low a symmetry the axes are the conductivity's principal ones, which are found anew at each doping and temperature.", "While one sign of carrier conducts, the coefficient depends on how the relaxation time changes with energy, and not on its length. The second set of values has scattering in proportion to the density of states, which in doped crystals missed measurements by more, nearly always falling short, and sometimes had the wrong sign.", "The highest power factor is sought among the dopings of 10¹⁷ to 10²¹ per cm³ that give the coefficient the carriers' own sign, and leave the Fermi level within 0.5 eV of the gap.", "Doping only moves the Fermi level in the static crystal's bands, which is crude at 10²¹ per cm³. Phonon drag and polarons are left out, and whether the crystal can be so doped or so heated isn't calculated.", "The remaining notes are on the crystal's structure and ground state.", "In a wide-gap oxide of Ti, V, Nb, Ta, Mo or W, the gap in r²SCAN is typically 0 to 15% below the measured edge of absorption, by our tests."], "values": {"net_doping_per_cm3": [1e+18, 1e+19, 1e+20, 1e+21], "seebeck_coefficient_microvolt_per_K": {"300 K": [-513, -317, -140, -42], "600 K": [-612, -414, -225, -85], "900 K": [-677, -479, -286, -122]}, "seebeck_coefficient_with_scattering_by_density_of_states_microvolt_per_K": {"300 K": [-460, -265, -94, 8], "600 K": [-548, -350, -161, -7], "900 K": [-604, -406, -212, -38]}, "seebeck_coefficient_by_axis_microvolt_per_K": {"best conducting": {"300 K": [-514, -318, -141, -42], "600 K": [-612, -415, -225, -81], "900 K": [-674, -476, -282, -114]}, "second": {"300 K": [-514, -318, -142, -47], "600 K": [-615, -418, -228, -91], "900 K": [-681, -483, -290, -125]}, "third": {"300 K": [-507, -311, -135, -30], "600 K": [-605, -407, -218, -90], "900 K": [-679, -481, -289, -138]}}, "conductivity_over_relaxation_time_1e18_per_ohm_m_s": {"300 K": [0.025, 0.25, 2.4, 16], "600 K": [0.021, 0.21, 2.0, 14], "900 K": [0.016, 0.16, 1.6, 11]}, "conductivity_over_relaxation_time_by_axis_1e18_per_ohm_m_s": {"best conducting": {"300 K": [0.039, 0.39, 3.8, 27], "600 K": [0.034, 0.34, 3.3, 23], "900 K": [0.026, 0.26, 2.5, 18]}, "second": {"300 K": [0.023, 0.23, 2.2, 16], "600 K": [0.02, 0.2, 2.0, 14], "900 K": [0.016, 0.16, 1.5, 11]}, "third": {"300 K": [0.012, 0.12, 1.1, 6.4], "600 K": [0.01, 0.099, 0.93, 6.0], "900 K": [0.0075, 0.075, 0.71, 5.1]}}, "fermi_level_above_the_conduction_band_bottom_eV": {"300 K": [-0.09, -0.03, 0.05, 0.24], "600 K": [-0.24, -0.12, 0.01, 0.21], "900 K": [-0.43, -0.25, -0.06, 0.17]}, "conductivity_mass_in_electron_masses": {"300 K": [1.1, 1.1, 1.2, 1.7], "600 K": [1.3, 1.3, 1.4, 2.0], "900 K": [1.7, 1.7, 1.8, 2.5]}, "seebeck_mass_in_electron_masses": {"300 K": [1.2, 1.2, 1.2, 1.4], "600 K": [1.3, 1.3, 1.3, 1.5], "900 K": [1.4, 1.4, 1.4, 1.5]}, "highest_power_factor_over_relaxation_time_1e10_W_per_m_K2_s": {"300 K": 4.7, "600 K": 12, "900 K": 18}, "doping_at_that_power_factor_per_cm3": {"300 K": 1e+20, "600 K": 3e+20, "900 K": 5e+20}, "seebeck_coefficient_at_that_power_factor_microvolt_per_K": {"300 K": -133, "600 K": -144, "900 K": -165}, "gap_of_these_bands_eV": 4.3}, "structure": {"cell": {"a": 5.095, "b": 7.496, "c": 8.265, "beta": 91.67}, "sites": [["In", "2a", 0.0255, 0, 0.4447], ["Nb", "2a", 0.0096, 0.1989, 0], ["Nb", "2a", 0.4703, 0.7595, 0.6941], ["Nb", "2a", 0.482, 0.243, 0.7011], ["O", "2a", 0.1183, 0.9743, 0.9759], ["O", "2a", 0.1535, 0.6569, 0.7815], ["O", "2a", 0.1513, 0.2956, 0.7919], ["O", "2a", 0.248, 0.2903, 0.4734], ["O", "2a", 0.2661, 0.6808, 0.4715], ["O", "2a", 0.3224, 0.2919, 0.1246], ["O", "2a", 0.3306, 0.6679, 0.1184], ["O", "2a", 0.3201, 0.988, 0.6512], ["O", "2a", 0.3877, 0.9856, 0.3156]], "relaxed_in": "r²SCAN", "starting_structure": "a calculated one from the Alexandria database"}, "ground_state": {"method": "r²SCAN", "program": "dft", "energy_above_hull_meV_per_atom": 58, "magnetic_order": "none"}, "notes_on_the_results": {"notes": ["The bands are r²SCAN's, corrected by a fit to HSE06's own levels at 38 k-points. Near the edges the fit misses a point that is left out of it by about 4 meV, on average.", "The bands have a gap of 4.30 eV, against a gap of 3.28 eV in r²SCAN with spin–orbit coupling.", "Within 0.3 eV of their bottom, the conduction bands have minima at the zone-boundary point k = (0.5, 0, −0.5) (one valley) and at the zone-boundary point k = (0.5, 0.5, −0.5) (one valley, in one spin–orbit branch, 0.25 eV higher). Here k is in the reciprocal axes of the conventional cell. Valleys with a barrier of under 15 meV between them count as one. Where the coupling parts the spins, a valley that is named for a point may lie beside it. Where two bands cross, the interpolation can make the crossing look like a valley.", "The sums count the calculated bands' states within 1.2 eV of the band edges, with BoltzTraP2's limit on the Fermi function's argument (fd._FD_XMAX) set to 60. For the second set, our script finds the mean squared velocity at each energy in bins of 0.005 meV, on up to eight randomly shifted k-meshes.", "BoltzTraP2 interpolated the bands from 524 k-points that symmetry leaves distinct, and misses further points near the edges by about 4 meV. The crystal's lattice planes lie up to 8.3 Å apart, so each k-point near a band edge was put on a line of 16 across the zone, at right angles to those planes. As a check, the sums were repeated with lines of half as many, and with a Fourier series that is smoother from one line to the next, each time with other random shifts. That changes the given tables of Seebeck coefficients and conductivities by 3% or less, with a coefficient's size taken as at least 86 μV/K and at most 500."]}, "run_times": {"this_property": ["r²SCAN+SOC single point with band energies, 8 runs (26 atoms, 36 k-points): from 22 s (bands at 4 k-points) to 66 s (bands at 58 k-points) on 16 vCPUs (AMD EPYC), summing to 5.6 min.", "Gaussian-process model of a hybrid's correction to the bands, 3 runs: 3 s each on 4 vCPUs (Intel Xeon), summing to 9 s.", "HSE06+SOC single point with band energies, 5 runs (26 atoms, 18 k-points, bands at 6 k-points, light settings): 1.9 to 2.3 min each on 32 vCPUs (AMD EPYC), summing to 10 min.", "r²SCAN+SOC single point with band energies, 5 runs (26 atoms, 36 k-points): from 1.7 min to 2.9 min (both of those: bands at 65 k-points) on 16 vCPUs (Intel Xeon), summing to 12 min.", "BoltzTraP2, band interpolation and Boltzmann transport, 3 runs (26 atoms, 50 bands): from 56 s (524 irreducible k-points) to 72 s (300 irreducible k-points) on 4 vCPUs (Intel Xeon), summing to 3.2 min.", "BoltzTraP2, band interpolation and search for valleys (26 atoms, 50 bands, 203 irreducible k-points): 5 s on 4 vCPUs (Intel Xeon).", "Together these used 10 vCPU-hours."]}}